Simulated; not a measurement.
{"formula": "SiC", "crystal": "3C-SiC", "space_group": "F-43m", "property": "how much a point defect lowers the lattice thermal conductivity", "of": {"defect": "Nb on C's site", "site": "4c (0.25, 0.25, 0.25)", "charge": 3, "unpaired_electrons": 0, "guest's_distance_from_that_site_in_r²SCAN_Å": 1.36, "masses_amu": {"Nb": 92.9, "C": 12.0}, "1e20_per_cm3_as_percent_of_the_atoms": 0.1}, "series": ["Defects on C's site in 3C-SiC, at a charge of +3, as scatterers of heat", "Nb on C's site in 3C-SiC, at each charge, as a scatterer of heat", "Nb on C's site in different crystals, at a charge of +3, as a scatterer of heat"], "method": {"programs": "VASP 6.6.1 for the forces, phono3py 4.13 for three-phonon scattering and the Boltzmann equation, FourPhonon 1.3 for four-phonon scattering, and our own scripts for the sum over the three lowest branches, isotope scattering (by Tamura's formula), relaxations, force constants and T-matrix", "steps": ["The defect's spin and starting structure were taken from a separate search of ours in VASP, among several structures. By that search's energies in r²SCAN, set against HSE06's band edges, this is its stable charge for Fermi levels from 0 to 0.67 eV above the valence-band top, in a gap of 2.23 eV.", "It was relaxed in r²SCAN in supercells of 64 and 216 sites, and from r²SCAN's structure in HSE06 and in PBEsol in 64, each at that method's own lattice constants, in a uniform background charge. Since one k-point can distort a defect in the small supercell, r²SCAN relaxed it there with 4 symmetric ones, and the force that one alone then leaves was taken out of the other two methods' relaxations. Its distances and stretching constants are given for the large supercell in r²SCAN, and for the small one in the other two.", "In each of those, force constants were calculated for the guest and its first neighbours, and for any far-moved or spin-bearing atoms and their neighbours, by moves of ±0.02 Å, with symmetry used for equivalent atoms. In r²SCAN's small supercell that was done for the nearest 20 atoms, out to about the second neighbours, and every method takes the outer ones' part from there. HSE06 and PBEsol take the change from the small supercell to the large one from r²SCAN. Further out, to about 8 Å, the change in the force constants comes from the defect's strain and the pure crystal's third-order constants.", "Each phonon's rate of scattering is the T-matrix's, which holds to all orders for one defect in an endless crystal (after Mingo and others, 2010). It's averaged over the defect's orientations, multiplied by the concentration, and added to the phonon's other rates. A rate that is given for a frequency is a weighted mean over the phonons within about 12% of it, each scaled to it as the fourth power (or within about 20% and as the square, for the pure crystal's). So near a sharp resonance it can be far from the rate at that very frequency. Mass and bonds interfere, so their separate parts don't add up to the whole. A resonance here is a frequency at which one scattering channel's phase shift rises through an odd multiple of π/2, where that channel scatters as strongly as it can. It may be sharp or very broad, and is counted only if the shift goes on by at least 0.1π before it falls back. The shifts are found with the crystal's spectrum smoothed over about 0.2% of its highest frequency, so a resonance that needs a sharper feature of that spectrum, such as a flat band's edge, isn't counted. In 200 tests on coarser grids of frequencies and wavevectors, 96% gave the same result within 3%. In the others the lowest resonance moved by up to 60%, or was found on only one grid.", "The pure crystal was relaxed in each method, at 0 K and with no thermal expansion. HSE06's was relaxed in r²SCAN with the hybrid's change in the forces and stress added, as found in a supercell of 64 atoms.", "Its harmonic force constants come from moving each atom by ±0.02 Å, in r²SCAN in a supercell of 216 atoms. HSE06's and PBEsol's are those, plus the method's own difference from r²SCAN in 64 atoms. Each supercell has one k-point, away from Γ, and a cutoff of 420 eV. The dipoles' long-range part has VASP's Born charges in PBEsol, and the electronic permittivity in r²SCAN from our DFT code. It's multiplied by 1.02 in HSE06 and 0.92 in PBEsol, as fitted to their distant force constants.", "Its third- and fourth-order constants were fitted to the forces in small, randomly shaken supercells, in r²SCAN and in PBEsol. HSE06 has no fit of its own. It takes r²SCAN's, with the third order multiplied by 1.02, the ratio of the two methods' cubic forces in one shaken supercell.", "The conductivity is the lattice's alone, with three-phonon, four-phonon and natural isotope scattering, and is a mean over directions unless one is named. Relaxation times were summed over a mesh of 29,791 wavevectors, except in the three lowest branches, which our own script summed over 6,000 distinct ones that crowd towards Γ. There the three- and four-phonon rates are interpolated, with the three-phonon ones near Γ calculated on meshes two and four times as fine. For longer waves than were calculated, both are taken to fall as the square of the frequency. What the full solution of the Boltzmann equation adds to the relaxation times' result was taken from a mesh of 9,261 wavevectors, and the tunnelling between branches was added."], "known_error": "This method missed our pass mark against measurements at 300 K. For 11 impurities that give few free carriers, r²SCAN's added thermal resistivity is typically off by a factor of 1.6, either way, where the mark was 1.5. The worst three are off by 2.5 to 3, and the conductivity itself typically by 22%. Of 21 pairs of their samples that differ clearly, 15 are in the right order. A twelfth impurity gave no result. It's much worse for dopants that give free carriers. For five in Si, 3C-SiC and GaN, the measured added resistivity is typically four times r²SCAN's, and can be far more, probably because the carriers' own scattering is left out. So these values aren't those of a crystal with that many free carriers. The change in the force constants is cut off beyond the nearest atoms, in every method alike. Against r²SCAN's own forces for a frozen sound wave, on ten dopants, that put the bonds' part of the scattering off by about 10% in the middle of the acoustic band, and by a typical factor of 1.5 (2.7 at worst) at the lowest frequencies tested, either way. Against published calculations of 12 defects, r²SCAN's added resistivity is within 40% for nine. For three shallow dopants it's about two to four times smaller than theirs, which we haven't explained."}, "results": {"r²SCAN": {"mean_conductivity_at_300_K_without_free_carriers_W_per_m_K": {"pure": 477, "1e17 per cm³": 472, "1e18 per cm³": 439, "1e19 per cm³": 308, "1e20 per cm³": 134, "1e21 per cm³": 37.9}, "defects_per_cm3_that_lower_it_by": {"a tenth": 1.3e+18, "half": 2.4e+19}, "with_1e20_defects_per_cm3": {"fall_at_300_K_percent": 72, "added_thermal_resistivity_at_300_K_m_K_per_kW": 5.4, "conductivity_at_300_K_with_part_of_the_scattering_W_per_m_K": {"the change of mass alone": 191, "the change of the bonds alone": 174}, "other_conductivities_W_per_m_K": {"at 200 K": {"pure": 921, "with_defects": 181}, "at 400 K": {"pure": 317, "with_defects": 110}, "at 600 K": {"pure": 190, "with_defects": 83.3}, "with boundaries that limit free paths to 20 nm, at 300 K": {"pure": 37.9, "with_defects": 23.5}, "with boundaries that limit free paths to 100 nm, at 300 K": {"pure": 115, "with_defects": 41.6}, "with boundaries that limit free paths to 1000 nm, at 300 K": {"pure": 282, "with_defects": 63.0}}, "below_which_half_of_the_heat_is_carried_by_relaxation_times_at_300_K": {"frequency_THz": {"pure": 5.7}, "free_path_nm": {"pure": 470}}, "mean_scattering_rates_of_phonons_at_300_K_per_ns": {"2 THz": {"by_the_defects": 1.3, "by_their_mass_alone": 0.66, "by_their_bonds_alone": 0.55, "in_the_pure_crystal": 1.9}, "3 THz": {"by_the_defects": 10, "by_their_mass_alone": 4.8, "by_their_bonds_alone": 3.4, "in_the_pure_crystal": 9.2}, "4 THz": {"by_the_defects": 89, "by_their_mass_alone": 28, "by_their_bonds_alone": 16, "in_the_pure_crystal": 8.1}, "6 THz": {"by_the_defects": 420, "by_their_mass_alone": 350, "by_their_bonds_alone": 290, "in_the_pure_crystal": 25}, "8 THz": {"by_the_defects": 230, "by_their_mass_alone": 98, "by_their_bonds_alone": 220, "in_the_pure_crystal": 28}, "12 THz": {"by_the_defects": 210, "by_their_mass_alone": 68, "by_their_bonds_alone": 210, "in_the_pure_crystal": 100}}}, "lowest_resonance": {"frequency_THz": 4.7}, "the_guest's_neighbours": [{"to": "3 C", "distance_Å": 2.13, "stretching_constant_eV_per_Å2": 10.8}, {"to": "3 Si", "distance_Å": 2.34, "stretching_constant_eV_per_Å2": 17.2}, {"to": "1 Si", "distance_Å": 3.13, "stretching_constant_eV_per_Å2": -0.3}], "C's_neighbours_in_the_pure_crystal": [{"to": "4 Si", "distance_Å": 1.89, "stretching_constant_eV_per_Å2": 10.0}], "principal_stiffnesses_against_moving_that_atom_alone_eV_per_Å2": {"Nb": [24.8, 37.5, 37.5], "C in the pure crystal": [25.4, 25.4, 25.4]}}, "HSE06": {"mean_conductivity_at_300_K_without_free_carriers_W_per_m_K": {"pure": 517, "1e17 per cm³": 512, "1e18 per cm³": 472, "1e19 per cm³": 325, "1e20 per cm³": 138, "1e21 per cm³": 39.1}, "defects_per_cm3_that_lower_it_by": {"a tenth": 1.2e+18, "half": 2.1e+19}, "with_1e20_defects_per_cm3": {"fall_at_300_K_percent": 73, "added_thermal_resistivity_at_300_K_m_K_per_kW": 5.3, "conductivity_at_300_K_with_part_of_the_scattering_W_per_m_K": {"the change of mass alone": 199, "the change of the bonds alone": 180}, "other_conductivities_W_per_m_K": {"at 200 K": {"pure": 986, "with_defects": 186}, "at 400 K": {"pure": 344, "with_defects": 113}, "at 600 K": {"pure": 207, "with_defects": 86.5}, "with boundaries that limit free paths to 20 nm, at 300 K": {"pure": 39.1, "with_defects": 24.0}, "with boundaries that limit free paths to 100 nm, at 300 K": {"pure": 121, "with_defects": 42.7}, "with boundaries that limit free paths to 1000 nm, at 300 K": {"pure": 305, "with_defects": 65.0}}, "below_which_half_of_the_heat_is_carried_by_relaxation_times_at_300_K": {"frequency_THz": {"pure": 5.8}, "free_path_nm": {"pure": 510}}, "mean_scattering_rates_of_phonons_at_300_K_per_ns": {"2 THz": {"by_the_defects": 1.3, "by_their_mass_alone": 0.67, "by_their_bonds_alone": 0.53, "in_the_pure_crystal": 1.9}, "3 THz": {"by_the_defects": 9.9, "by_their_mass_alone": 4.8, "by_their_bonds_alone": 3.3, "in_the_pure_crystal": 8.5}, "4 THz": {"by_the_defects": 85, "by_their_mass_alone": 28, "by_their_bonds_alone": 15, "in_the_pure_crystal": 7.4}, "6 THz": {"by_the_defects": 430, "by_their_mass_alone": 340, "by_their_bonds_alone": 290, "in_the_pure_crystal": 22}, "8 THz": {"by_the_defects": 240, "by_their_mass_alone": 98, "by_their_bonds_alone": 220, "in_the_pure_crystal": 28}, "12 THz": {"by_the_defects": 210, "by_their_mass_alone": 66, "by_their_bonds_alone": 210, "in_the_pure_crystal": 91}}}, "lowest_resonance": {"frequency_THz": 4.7}, "the_guest's_neighbours": [{"to": "3 C", "distance_Å": 2.12, "stretching_constant_eV_per_Å2": 11.3}, {"to": "3 Si", "distance_Å": 2.32, "stretching_constant_eV_per_Å2": 18.4}, {"to": "1 Si", "stretching_constant_eV_per_Å2": 0.1}], "C's_neighbours_in_the_pure_crystal": [{"to": "4 Si", "distance_Å": 1.88, "stretching_constant_eV_per_Å2": 10.5}], "principal_stiffnesses_against_moving_that_atom_alone_eV_per_Å2": {"Nb": [25.9, 38.4, 38.4], "C in the pure crystal": [26.1, 26.1, 26.1]}}, "PBEsol": {"mean_conductivity_at_300_K_without_free_carriers_W_per_m_K": {"pure": 463, "1e17 per cm³": 458, "1e18 per cm³": 422, "1e19 per cm³": 291, "1e20 per cm³": 123, "1e21 per cm³": 35.2}, "defects_per_cm3_that_lower_it_by": {"a tenth": 1.2e+18, "half": 2.1e+19}, "with_1e20_defects_per_cm3": {"fall_at_300_K_percent": 73, "added_thermal_resistivity_at_300_K_m_K_per_kW": 5.9, "conductivity_at_300_K_with_part_of_the_scattering_W_per_m_K": {"the change of mass alone": 181, "the change of the bonds alone": 158}, "other_conductivities_W_per_m_K": {"at 200 K": {"pure": 892, "with_defects": 168}, "at 400 K": {"pure": 306, "with_defects": 101}, "at 600 K": {"pure": 182, "with_defects": 76.2}, "with boundaries that limit free paths to 20 nm, at 300 K": {"pure": 37.5, "with_defects": 23.0}, "with boundaries that limit free paths to 100 nm, at 300 K": {"pure": 113, "with_defects": 40.6}, "with boundaries that limit free paths to 1000 nm, at 300 K": {"pure": 279, "with_defects": 60.8}}, "below_which_half_of_the_heat_is_carried_by_relaxation_times_at_300_K": {"frequency_THz": {"pure": 5.5}, "free_path_nm": {"pure": 510}}, "mean_scattering_rates_of_phonons_at_300_K_per_ns": {"2 THz": {"by_the_defects": 1.6, "by_their_mass_alone": 0.78, "by_their_bonds_alone": 0.68, "in_the_pure_crystal": 2.6}, "3 THz": {"by_the_defects": 14, "by_their_mass_alone": 5.9, "by_their_bonds_alone": 4.4, "in_the_pure_crystal": 8.7}, "4 THz": {"by_the_defects": 160, "by_their_mass_alone": 38, "by_their_bonds_alone": 23, "in_the_pure_crystal": 7.2}, "6 THz": {"by_the_defects": 330, "by_their_mass_alone": 290, "by_their_bonds_alone": 260, "in_the_pure_crystal": 25}, "8 THz": {"by_the_defects": 210, "by_their_mass_alone": 83, "by_their_bonds_alone": 200, "in_the_pure_crystal": 32}, "12 THz": {"by_the_defects": 230, "by_their_mass_alone": 78, "by_their_bonds_alone": 220, "in_the_pure_crystal": 100}}}, "lowest_resonance": {"frequency_THz": 4.4}, "the_guest's_neighbours": [{"to": "3 C", "distance_Å": 2.12, "stretching_constant_eV_per_Å2": 10.9}, {"to": "3 Si", "distance_Å": 2.33, "stretching_constant_eV_per_Å2": 17.0}, {"to": "1 Si", "stretching_constant_eV_per_Å2": 0.0}], "C's_neighbours_in_the_pure_crystal": [{"to": "4 Si", "distance_Å": 1.89, "stretching_constant_eV_per_Å2": 10.1}], "principal_stiffnesses_against_moving_that_atom_alone_eV_per_Å2": {"Nb": [24.0, 36.0, 36.0], "C in the pure crystal": [24.3, 24.3, 24.3]}}}, "structure": {"host": {"cell_in_Å": {"r²SCAN": {"a": 4.354}, "HSE06": {"a": 4.344}, "PBEsol": {"a": 4.358}}, "sites_in_r²SCAN": [["Si", "4a", 0.0, 0.0, 0.0], ["C", "4c", 0.25, 0.25, 0.25]], "starting_structure": "a measured one from the Crystallography Open Database"}, "the_guest's_place_in_r²SCAN_as_fractions_of_the_cell": [0.429, 0.43, 0.43], "nearby_atoms_in_r²SCAN_in_Å_from_the_guest_with_x_along_a_and_y_in_the_plane_of_a_and_b": [["Nb", 0.0, 0.0, 0.0], ["C", 1.4, 1.4, -0.79], ["C", 1.4, -0.79, 1.4], ["C", -0.79, 1.4, 1.4], ["Si", 0.38, 0.38, -2.28], ["Si", 0.38, -2.28, 0.38], ["Si", -2.28, 0.38, 0.38], ["Si", 2.62, 0.31, 0.31], ["Si", 0.31, 0.31, 2.62], ["Si", 0.31, 2.62, 0.31], ["Si", -1.81, -1.81, -1.81]]}, "notes": {"on all the methods": ["These values are for this defect alone, spread at random, with no clusters or precipitates. The higher concentrations may be far more than the crystal can dissolve.", "A charged defect comes with free carriers or with other defects that balance its charge, and their own scattering is left out, as is any heat that carriers conduct. For a shallow dopant, the free carriers can scatter more than the dopant does.", "The charge's pull on the ions is included only within the supercell. In 16 tests in r²SCAN, carrying it on to 11 Å by Coulomb's law typically raised the added resistivity by about 10% (from −4 to +21%), so it's probably a little low here, unless other charges screen that pull. The rates at the lowest frequencies typically rose by half, and at most nearly threefold, while some others fell. In 56 more tests it moved the lowest resonance by over 10% in about a tenth, and at most by a factor of two.", "In r²SCAN the guest has moved 1.4 Å off the site of the C that it replaces, so it isn't a plain substitution, and is more like an interstitial beside a vacancy.", "Spin–orbit coupling is left out.", "In r²SCAN, the added resistivity at 1e20 per cm³ changes by 7.8% without the finest mesh of wavevectors, by relaxation times, and by 2% if the second neighbours' own force constants come from the strain alone.", "The pure crystal's own force constants and scattering rates were calculated once beforehand, in 93 core-hours, which the runs below leave out.", "VASP prints its BRMIX warning once in a charged cell's first, rough run, since that starts from neutral atoms' density. That one is harmless."]}, "run_times": ["r²SCAN relaxation in VASP, 2 runs (64 to 216 atoms): 321 to 808 s each on 32 vCPUs (AMD EPYC, Intel Xeon).", "r²SCAN relaxation in VASP (64 atoms): 53 s on 16 vCPUs (AMD EPYC).", "r²SCAN force constants in VASP (64 atoms): 1,235 s on 16 vCPUs (AMD EPYC).", "the change in the force constants, and the supercell's stability, 4 runs: 1 to 2 s each on 4 vCPUs (AMD EPYC, Intel Xeon).", "r²SCAN force constants in VASP, 5 runs (216 atoms): 671 to 1,620 s each on 32 vCPUs (AMD EPYC, Intel Xeon).", "the T-matrix, and the Boltzmann equation in phono3py, 3 runs: 319 to 478 s each on 16 vCPUs (AMD EPYC, Intel Xeon).", "the scattering's phase shifts, for any resonances, 3 runs: 54 to 80 s each on 16 vCPUs (AMD EPYC, Intel Xeon).", "HSE06 relaxation in VASP (64 atoms): 232 s on 16 vCPUs (AMD EPYC).", "HSE06 force constants in VASP (64 atoms): 1,505 s on 16 vCPUs (AMD EPYC).", "PBEsol relaxation in VASP (64 atoms): 63 s on 16 vCPUs (Intel Xeon).", "PBEsol force constants in VASP (64 atoms): 380 s on 16 vCPUs (AMD EPYC)."]}